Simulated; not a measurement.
{"formula": "C8H14Cl2Cu2N4S2", "space_group": "P2_1/c", "property": "Bader charges", "method": {"name": "r²SCAN+rVV10, with Bader's analysis of the density", "program": "our DFT code", "known_error": "In our tests on over 100 crystals, our DFT code's and VASP's mean charges of an element differed by 0.01 e in the median, and by about 0.3 e at most, in perchlorates, where our DFT code's match a calculation with all the electrons."}, "notes": ["Sites are numbered by element in the order of the structure's list, and are given only where an element's atoms differ by 0.05 e or more.", "A Bader charge is not an oxidation state: in a salt it's usually smaller, and in an alloy it also counts how the atoms share the space.", "Our own script averages the atoms' charges, and gives any maximum of the density on a bond between two like atoms of a non-metal or metalloid to those atoms.", "The remaining notes are on the crystal's structure and ground state.", "r²SCAN binds monovalent Cu in halides too weakly against divalent Cu and the metal, by 0.3 to 0.5 eV for each Cu atom in our tests against measurement. So it makes the real CuCl, CuBr and CuI unstable, and halides with less Cu too stable.", "r²SCAN+rVV10 puts Cu's and Ag's filled d levels too high, so such a compound's gap is typically 0.6 to 1.1 eV too narrow, and can close."], "values": {"mean_charges_e": {"Cu": 0.61, "C": 0.37, "N": -1.31, "H": 0.2, "S": -0.15, "Cl": -0.72}, "charges_of_unlike_sites_e": {"C1": 0.43, "C2": -0.05, "C3": 0.55, "C4": 0.53, "H1": 0.09, "H2": 0.48, "H3": 0.49, "H4": 0.06, "H5": 0.1, "H6": 0.08, "H7": 0.13}, "mean_basin_volumes_Å3": {"Cu": 13.6, "C": 9.7, "N": 14.9, "H": 5.2, "S": 27.1, "Cl": 31.5}}, "structure": {"cell": {"a": 7.798, "b": 10.694, "c": 11.12, "beta": 129.25}, "sites": [["Cu", "4e", 0.1748, 0.0508, 0.1132], ["C", "4e", 0.2059, 0.506, 0.3394], ["C", "4e", 0.2402, 0.5774, 0.2413], ["C", "4e", 0.3569, 0.5863, 0.899], ["C", "4e", 0.4851, 0.6055, 0.057], ["N", "4e", 0.1844, 0.1156, 0.822], ["N", "4e", 0.3692, 0.0196, 0.3398], ["H", "4e", 0.0934, 0.634, 0.1566], ["H", "4e", 0.1761, 0.1688, 0.8947], ["H", "4e", 0.197, 0.1588, 0.7456], ["H", "4e", 0.2694, 0.5142, 0.1789], ["H", "4e", 0.2429, 0.6576, 0.818], ["H", "4e", 0.3813, 0.6407, 0.3128], ["H", "4e", 0.4722, 0.6914, 0.1025], ["S", "4e", 0.1914, 0.5846, 0.4666], ["Cl", "4e", 0.251, 0.24, 0.5947]], "relaxed_in": "r²SCAN+rVV10", "starting_structure": "a measured one from the Crystallography Open Database"}, "ground_state": {"method": "r²SCAN+rVV10", "program": "our DFT code", "energy_above_hull_meV_per_atom": 187, "magnetic_order": "none"}, "run_times": {"this_property": ["Our DFT code, r²SCAN+rVV10 single point with Bader charges (64 atoms, 60 k-points): 39 s on 16 vCPUs (AMD EPYC)."]}}